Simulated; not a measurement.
{"formula": "La3Ta2N6", "space_group": "I4/mmm", "property": "phonon spectrum", "method": {"name": "harmonic phonons by finite displacements in r²SCAN", "program": "The DFT code for the forces and phonopy 4.13 for the interpolation, with our own scripts for the force constants and sums", "known_error": "In our tests on crystals that r²SCAN makes metals without moments, the entropy at 298 K was typically 2% from the measured one and at worst 13% too low (13 crystals), the highest optical frequency at Γ, without any longitudinal shift, typically 4% and at worst 14% (14), and the zone's boundary wasn't tested."}, "notes": ["The force constants are from frozen waves at 4 distinct wavevectors, on a superlattice that is at least 8 Å across.", "The electrons are smeared by 0.15 eV, which weakens any anomaly that comes from the Fermi surface.", "On a superlattice under 10 Å across the displacements may be off by 5% or more, since it has few of the long waves on which they rest.", "The sums over the modes are given whether or not the crystal survives to each temperature, and leave out anharmonicity, thermal expansion and the electrons' part.", "The k-points can move a metal's low modes far: in our tests a denser mesh raised one by half in one metal, and made a large imaginary one real in another.", "An instability that the Fermi surface causes between the calculated wavevectors could be missed, as could a weak one to a uniform strain.", "The Debye temperature is that of a Debye spectrum with the same mean frequency, and can lie far from the usual one, which rests on the sound waves.", "The dispersion's lines are in the reciprocal axes of the conventional cell, and run from Γ up to the wave that doubles the primitive cell. A point with * is interpolated, which is least sure for the lowest branches, and can make a real mode imaginary. On a superlattice under 10 Å across, a low mode with * can be off by half or more, as one was in our test of HfVGe.", "Wavevectors q are in the reciprocal axes of the conventional cell.", "The values leave out spin–orbit coupling."], "structure": {"cell": {"a": 4.07, "c": 20.177}, "sites": [["La", "2a", 0, 0, 0], ["La", "4e", 0, 0, 0.1805], ["Ta", "4e", 0, 0, 0.3988], ["N", "4e", 0, 0, 0.3024], ["N", "8g", 0, 0.5, 0.0861]], "relaxed_in": "r²SCAN", "starting_structure": "a measured one from the Crystallography Open Database"}, "values": {"has_imaginary_modes": false, "highest_frequency_cm-1": 889, "optical_frequencies_at_gamma_cm-1": [74, 74, 99, 99, 116, 116, 136, 138, 142, 142, 155, 168, 235, 235, 265, 265, 293, 293, 318, 322, 322, 347, 391, 428, 617, 617, 618, 618, 687, 715], "frequencies_at_zone_boundary_cm-1": {"q = (0, 0, 1)": [46, 46, 50, 50, 78, 93, 93, 94, 124, 124, 140, 142, 142, 167, 183, 236, 236, 260, 260, 302, 302, 311, 317, 317, 352, 364, 422, 617, 617, 618, 618, 675, 721], "q = (1/2, 1/2, 0)": [72, 72, 85, 88, 96, 101, 108, 120, 124, 140, 142, 159, 171, 178, 178, 186, 205, 263, 272, 280, 283, 347, 362, 367, 379, 524, 555, 653, 654, 657, 660, 865, 889], "q = (1/2, 0, 1/2)": [74, 92, 97, 98, 99, 109, 116, 118, 123, 124, 128, 155, 160, 194, 202, 239, 239, 239, 256, 327, 368, 377, 397, 402, 420, 438, 469, 581, 587, 664, 667, 794, 814]}, "dispersion_cm-1": {"(ζ, 0, 0)": {"ζ = 0": [0, 0, 0, 74, 74, 99, 99, 116, 116, 136, 138, 142, 142, 155, 168, 235, 235, 265, 265, 293, 293, 318, 322, 322, 347, 391, 428, 617, 617, 618, 618, 687, 715], "ζ = 1/2*": [80, 83, 98, 99, 103, 104, 118, 118, 123, 124, 129, 153, 162, 196, 200, 239, 239, 239, 255, 329, 366, 378, 398, 402, 420, 438, 469, 581, 587, 664, 667, 794, 815], "ζ = 1": [46, 46, 50, 50, 78, 93, 93, 94, 124, 124, 140, 142, 142, 167, 183, 236, 236, 260, 260, 302, 302, 311, 317, 317, 352, 364, 422, 617, 617, 618, 618, 675, 721]}, "(ζ, ζ, 0)": {"ζ = 0": [0, 0, 0, 74, 74, 99, 99, 116, 116, 136, 138, 142, 142, 155, 168, 235, 235, 265, 265, 293, 293, 318, 322, 322, 347, 391, 428, 617, 617, 618, 618, 687, 715], "ζ = 1/4*": [67, 75, 80, 92, 93, 111, 114, 116, 133, 143, 156, 157, 157, 185, 196, 232, 249, 254, 258, 308, 316, 347, 362, 377, 390, 462, 479, 634, 636, 658, 663, 763, 774], "ζ = 1/2": [72, 72, 85, 88, 96, 101, 108, 120, 124, 140, 142, 159, 171, 178, 178, 186, 205, 263, 272, 280, 283, 347, 362, 367, 379, 524, 555, 653, 654, 657, 660, 865, 889]}, "(0, 0, ζ)": {"ζ = 0": [0, 0, 0, 74, 74, 99, 99, 116, 116, 136, 138, 142, 142, 155, 168, 235, 235, 265, 265, 293, 293, 318, 322, 322, 347, 391, 428, 617, 617, 618, 618, 687, 715], "ζ = 1/2*": [25, 25, 45, 67, 67, 96, 96, 119, 121, 121, 140, 142, 142, 159, 178, 235, 235, 262, 262, 298, 298, 314, 320, 320, 350, 378, 425, 617, 617, 618, 618, 680, 718], "ζ = 1": [46, 46, 50, 50, 78, 93, 93, 94, 124, 124, 140, 142, 142, 167, 183, 236, 236, 260, 260, 302, 302, 311, 317, 317, 352, 364, 422, 617, 617, 618, 618, 675, 721]}}, "density_of_states": {"bin_width_cm-1": 50, "percent_of_modes": [1, 15, 19, 11, 7, 7, 7, 10, 2, 2, 2, 1, 5, 6, 1, 2, 2, 1]}, "mean_frequency_cm-1": 303, "mean_frequency_by_element_cm-1": {"La": 122, "Ta": 174, "N": 436}, "debye_temperature_of_the_mean_frequency_K": 581, "widest_gap_cm-1": 26, "branch_groups": [{"branches": 27, "range_cm-1": [0, 555], "kinetic_energy_percent": {"N": 45, "La": 33, "Ta": 22}}, {"branches": 6, "range_cm-1": [581, 889], "kinetic_energy_percent": {"N": 99}}], "zero_point_energy_meV_per_atom": 56.3, "vibrational_free_energy_meV_per_atom": {"50 K": 56, "100 K": 53, "200 K": 40, "298 K": 19, "600 K": -85, "1000 K": -279}, "vibrational_entropy_J_per_K_mol_atoms": {"50 K": 2.2, "100 K": 7.6, "200 K": 17.2, "298 K": 24.7, "600 K": 40.2, "1000 K": 52.4}, "isochoric_heat_capacity_J_per_K_mol_atoms": {"50 K": 4.9, "100 K": 10.8, "200 K": 17.1, "298 K": 20.2, "600 K": 23.5, "1000 K": 24.4}, "isochoric_specific_heat_at_298_K_J_per_g_K": 0.258, "mean_on_site_force_constant_N_per_m": {"La": 141, "Ta": 419, "N": 190}, "rms_displacement_along_one_axis_at_298_K_Å": {"La": 0.072, "Ta": 0.054, "N": 0.09}, "rms_displacement_along_one_axis_at_0_K_Å": {"La": 0.034, "Ta": 0.026, "N": 0.061}, "rms_displacement_by_axis_at_298_K_Å": {"La": {"c": 0.068, "perpendicular to c": 0.073}, "Ta": {"c": 0.061, "perpendicular to c": 0.051}, "N": {"c": 0.088, "perpendicular to c": 0.091}}}, "ground_state": {"method": "r²SCAN", "program": "dft", "energy_above_hull_meV_per_atom": 0, "magnetic_order": "none"}, "notes_on_the_results": {"notes": ["The zone's boundary is listed only where a wave doubles the cell. The softest mode there has 46% of its kinetic energy on La and 45% on Ta, and moves the atoms mostly perpendicular to c. La moves furthest."]}, "run_times": {"this_property": ["r²SCAN single point (11 atoms, 512 k-points): 19 s on 4 vCPUs (AMD EPYC).", "r²SCAN single point, 33 runs: from 18 s (11 atoms, 512 k-points) to 74 s (22 atoms, 256 k-points) on 16 vCPUs, summing to 24 min.", "phonopy, phonon spectrum and thermal properties from given force constants (11 atoms): 2 s on 4 vCPUs (AMD EPYC).", "phonopy, phonon density of states from given force constants (11 atoms): 2 s on 4 vCPUs (AMD EPYC).", "phonopy, phonon dispersion from given force constants (11 atoms): 2 s on 4 vCPUs (AMD EPYC).", "Together these used 6.4 vCPU-hours."]}}